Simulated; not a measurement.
{"formula": "Ca2BeSi2O7", "space_group": "P-42_1m", "property": "surface energy and band edges", "of": {"face": "(1 0 1)", "termination": "O, with Ca at 0.41 Å, 2 O at 1.13 Å, Si at 1.30 Å and BeO at 1.71 Å beneath it as cut"}, "method": {"name": "r²SCAN on a slab, with HSE06 for the band edges that are marked so", "program": "dft", "known_error": "In our tests on ten faces, ionisation energies were on average 0.4 eV off in HSE06 and 0.8 in r²SCAN, and up to 1.1 and 1.7 too low (MgO), and seven faces' affinities 0.3 and 0.4 eV off on average, and up to 0.9 and 1.2; the surface energy is untested."}, "notes": ["The band edges are the crystal's own, and leave out the face's states in the gap.", "The cut isn't flat, but goes round some atoms.", "The cut breaks 21.2 Ca–O (2.35 to 2.79 Å) and 3.0 Be–O (1.65 Å) bonds per nm², for the two new faces together.", "The slab is bare and stoichiometric. A learned potential (PET-OMat) chose its cut and starting positions, from which r²SCAN relaxed it, with its middle held. A reconstruction may have been missed.", "The remaining notes are on the crystal's structure and ground state.", "The gap in r²SCAN is typically 20 to 30% too narrow, by our tests."], "caution": "Some of these results are doubtful; see the notes after them.", "values": {"surface_energy_J_per_m2": 1.13, "ionisation_energy_eV": 6.84, "electron_affinity_eV": 1.04, "ionisation_energy_hse06_eV": 7.65, "electron_affinity_hse06_eV": 0.76, "gap_at_face_eV": 4.77, "filled_surface_states_above_valence_top_eV": 0.72, "empty_surface_states_below_conduction_bottom_eV": 0.31, "tensile_surface_stress_averaged_over_directions_N_per_m": 0.6, "outer_atoms_move_out_from_slab_middle_A": {"O": 0.03}}, "structure": {"cell": {"a": 7.411, "c": 4.984}, "sites": [["Ca", "4e", 0.164, 0.664, 0.4872], ["Be", "2a", 0, 0, 0], ["Si", "4e", 0.3526, 0.8526, 0.0397], ["O", "2c", 0, 0.5, 0.8338], ["O", "4e", 0.3598, 0.8598, 0.7185], ["O", "8f", 0.0863, 0.1647, 0.8185]], "relaxed_in": "r²SCAN", "starting_structure": "a measured one from the Crystallography Open Database", "slab": {"atoms": 120, "thickness_A": 20.7, "surface_cell": {"a": 7.41, "b": 8.93, "gamma": 90.0}}}, "ground_state": {"method": "r²SCAN", "program": "dft", "energy_above_hull_meV_per_atom": 0, "magnetic_order": "none"}, "notes_on_the_results": {"notes": ["The lowest of the face's empty states lies only 1.35 eV under the vacuum level, and so may reach well outside the face."]}, "run_times": {"this_property": ["The learned potential PET-OMat, first guess at the structure, which DFT may not use (24 atoms): 17 s on 4 vCPUs (Intel Xeon).", "The learned potential PET-OMat, screening and relaxations of candidate slabs, 3 runs (at most 128 atoms): from 5.0 min (1 face) to 18 min (13 faces) on 16 vCPUs (AMD EPYC), summing to 31 min.", "r²SCAN relaxation in a fixed cell, 2 runs (cell with vacuum, 6 steps): 99 s (48 atoms, 8 k-points) and 1.9 min (72 atoms, 6 k-points) on 4 vCPUs (Intel Xeon 6975P-C).", "r²SCAN relaxation in a fixed cell, 4 runs (cell with vacuum): from 32 s (72 atoms, 12 k-points, 5 steps) to 88 s (120 atoms, 6 k-points, 8 steps) on 16 vCPUs, summing to 3.1 min.", "r²SCAN single point, 7 runs: from 16 s (24 atoms, 60 k-points) to 1.7 min (48 atoms, 10 k-points, cell with vacuum) on 4 vCPUs (Intel Xeon), summing to 6.1 min.", "r²SCAN single point, 6 runs (cell with vacuum): from 14 s (72 atoms, 4 k-points) to 48 s (120 atoms, 9 k-points) on 16 vCPUs, summing to 2.6 min.", "r²SCAN single point with band energies, 3 runs (cell with vacuum): from 59 s (72 atoms, 15 k-points, bands at 22 k-points) to 2.6 min (72 atoms, 10 k-points, bands at 18 k-points) on 16 vCPUs, summing to 5.1 min.", "r²SCAN single point with band energies, 2 runs (24 atoms, bands at 1 k-point): 13 s (36 k-points) and 13 s (45 k-points) on 4 vCPUs (Intel Xeon).", "HSE06 single point with band energies (24 atoms, 36 k-points, bands at 1 k-point): 18 s on 16 vCPUs (AMD EPYC).", "HSE06 single point, 3 runs (cell with vacuum): from 45 s (48 atoms, 6 k-points) to 1.7 min (72 atoms, 4 k-points) on 16 vCPUs, summing to 3.4 min.", "Together these used 13 vCPU-hours.", "These runs were for 3 cuts of its faces together."]}}